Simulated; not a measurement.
{"series": "Guests making the same hops into vacancies of amorphous Hf₄₁Si₁₁N₄₈, in which only the guest changes", "guest": "Ga", "host": "amorphous Hf₄₁Si₁₁N₄₈", "what": "One Ga atom on a site of Hf, hopping into a vacancy of that site's element beside it. A real glass needn't diffuse by vacancies, which can close up, above all when it's warm.", "method": "Plane-wave PAW DFT in our DFT code, in neutral cells at the host's own lattice, with a Gaussian smearing of 0.1 eV and no vibrational terms. r²SCAN relaxed the atoms to about 0.025 eV/Å, and ran climbing-image elastic bands to 0.06, at the one k-point (¼, ¼, ¼) and without the program's default test that a top has only one unstable direction. Its energies are single points with a search for lower electronic states, on a shifted 2×2×2 mesh, with a smooth cutoff centred on 510 eV, and are extrapolated to no smearing. PBEsol and RPBE have the same structures, scaled to the host's volume in that functional, with no relaxation or search of their own, so a very low barrier can come out negative. They start from r²SCAN's state, or for a foreign guest from V to Ni afresh, with a moment on it.", "search": "The learned potential PET-MAD-S 1.6 tried 24 random vacancies, each with up to three of its nearest like atoms. 21 stayed open at both ends of a hop with a barrier, and each took its easiest such hop. r²SCAN ran 12 of them for the host's own atom, and these are among those that it confirmed. So they aren't a fair sample of all its sites, and probably favour that atom over a guest. A guest starts from that atom's band. The potential also relaxed three bowed paths for it, and r²SCAN ran the lowest that went another way, if that was about as low. Other neighbours' hops, and the vacancy's way back round the guest, weren't tried.", "definitions": "The substitution energy is that of exchanging a host atom for the guest, with both elements as reservoirs. It and the binding count from any lower state to which the host relaxed once its atom was put back (host_settled_by_eV). A vacancy's formation energy is against its own element too. The binding is positive where the guest makes the vacancy cheaper to form. The barrier is the path's top over its start. The activation over the host's own atom is the guest's barrier, less that atom's on the same hop and less the binding. An element's reference is its crystal, relaxed in each functional: orthorhombic (α) Ga; hexagonal close-packed Hf. A rate is (kT/h) exp(−barrier/kT), with that prefactor assumed, for a guest that is already at the start. It ignores the hop back, and so is no rate of diffusion. Neighbours lie within 0.45 Å of the sum of the two covalent radii. Charges and volumes are Bader's, and are null where the program warned of unstable basins at or beside the guest, and for Be, whose charges proved erratic. Moments are Hirshfeld's, and in a host that is otherwise no magnet a small one on the cell alone may be an artefact. atoms_near lists those within 3.6 Å of the guest, by their x, y and z from it in Å. band is at the one k-point, and gives each image's distance of the guest from its start in Å, and its energy in eV. Of the other bands, an unfinished one was usually stopped as too high, so its top is no saddle, and one to no well ends under 0.05 eV below its top. band's_warnings are the program's own codes. estimated_change_at_a_relaxed_volume_eV comes from the pressures and the bulk modulus, and isn't included in any value.", "lab_check": "This sort of host hasn't been checked. In metallic glasses, changes between guests in the main method's mean activation over the host's own atom missed those in measured activation energies of diffusion by 105% of their size.", "known_errors": "Sites differ, and one guest's barriers in one host scatter by a median 60% of their mean. A missed path leaves a barrier too high. Twice as many bowed paths from another seed moved 48 barriers by a mean of 0.000 eV (0.0% of their mean size). Going from the one k-point to the mesh moved 1309 barriers of voids and vacancies by a mean of 0.05 eV (5% of their mean size), and a 3×3×3 mesh then moved 16 voids' barriers by a mean of 0.02 eV (1% of their mean size). VASP's r²SCAN, on the same structures, differed from 23 barriers by a mean of 0.005 eV (0.5% of their mean size). The test of a top's order left 13 voids' barriers unchanged, 12 of them in metallic glasses. Three more, in trial cells of nitrides, gave no comparison, as the repeat found a lower start. No larger cell was tried.", "the_host": {"cells": "3 periodic cells with no surface, chosen from four or five for a low energy and no strong Bragg peak, though so small a cell can be partly ordered or demixed. Learned potentials quenched them from the melt (NEP89, under 1 GPa, at about 600 K/ps; PET-MAD-S 1.6 at about 300 K/ps), with springs to keep hot anions from pairing. The learned PET-MAD-S 1.6 annealed each briefly and kept whichever of 430 or more local disturbances, swaps of unlike atoms among them, lowered it, and r²SCAN relaxed it to about zero stress. Such a glass can still settle further, and a deposited film can be more porous, less pure or crystalline.", "atoms_in_a_cell": {"Hf": 46, "N": 54, "Si": 12}, "in_r²SCAN_without_spin": {"density_g_cm3": 9.89, "one_cell's_rough_bulk_modulus_GPa": 170, "states_at_the_Fermi_level_per_eV_and_atom": 0.15, "mean_Bader_charges_e": {"Hf": 2.19, "N": -1.85, "Si": -0.09}}}, "over_the_hops": {"on_Hf_sites": {"substitution_energy_eV": {"count": 4, "mean": {"r²SCAN": 3.11, "PBEsol": 3.14, "RPBE": 2.83}, "r²SCAN's_range": [1.98, 3.87], "r²SCAN's_standard_error": 0.42, "methods'_agreement_beyond_0.05_eV": {"on_each_member's_sign": {"agree": 4, "disagree": 0}, "on_each_pair's_order": {"agree": 6, "disagree": 0}}}, "binding_to_the_vacancy_eV": {"count": 1, "mean": {"r²SCAN": -0.07, "PBEsol": -0.13, "RPBE": -0.07}, "methods'_agreement_beyond_0.05_eV": {"on_each_member's_sign": {"agree": 1, "disagree": 0}}}, "barrier_eV": {"count": 4, "mean": {"r²SCAN": 0.56, "PBEsol": 0.48, "RPBE": 0.5}, "r²SCAN's_range": [0.06, 1.39], "r²SCAN's_standard_error": 0.29, "methods'_agreement_beyond_0.05_eV": {"on_each_member's_sign": {"agree": 3, "disagree": 0, "too_close_to_tell": 1}, "on_each_pair's_order": {"agree": 5, "disagree": 0, "too_close_to_tell": 1}}}, "activation_over_the_host's_own_atom_eV": {"count": 1, "mean": {"r²SCAN": -0.82, "PBEsol": -0.89, "RPBE": -0.95}, "methods'_agreement_beyond_0.05_eV": {"on_each_member's_sign": {"agree": 1, "disagree": 0}}}}}, "hops": [{"hop": 1, "cell": 1, "between_sites_of": "Hf", "no_binding": "The guest's places with and without the vacancy are 2.0 Å apart, so the difference between two sites would count as binding.", "doubts": ["At the start, the guest lies over 1 Å from its place in the hop of the host's own atom."], "barrier_eV": {"r²SCAN": 0.35, "PBEsol": 0.3, "RPBE": 0.34}, "end_over_start_eV": {"r²SCAN": 0.18, "PBEsol": 0.2, "RPBE": 0.2}, "substitution_energy_eV": {"r²SCAN": 3.87, "PBEsol": 3.78, "RPBE": 3.59}, "barrier_of_the_host's_own_atom_eV": {"r²SCAN": 1.19, "PBEsol": 1.19, "RPBE": 1.15}, "vacancy's_formation_energy_with_no_guest_eV": {"r²SCAN": 2.81, "PBEsol": 3.36, "RPBE": 2.31}, "log10_of_the_hop's_rate_per_s": {"100 °C": {"r²SCAN": 8.2, "PBEsol": 8.8, "RPBE": 8.2, "spread": 0.6}, "400 °C": {"r²SCAN": 10.5, "PBEsol": 10.9, "RPBE": 10.6, "spread": 0.4}}, "in_r²SCAN": {"with_no_vacancy": {"distance_from_the_site_Å": 0.4, "neighbours": {"Hf": {"count": 5, "shortest_Å": 2.96, "mean_Å": 3.08}, "N": {"count": 3, "shortest_Å": 1.99, "mean_Å": 2.07}, "Si": {"count": 1, "shortest_Å": 2.47, "mean_Å": 2.47}}, "charge_e": 1.16, "volume_Å³": 11.1, "moment_μB": 0.0}, "at_the_start": {"neighbours": {"Hf": {"count": 4, "shortest_Å": 3.2, "mean_Å": 3.27}, "N": {"count": 4, "shortest_Å": 1.88, "mean_Å": 1.99}, "Si": {"count": 1, "shortest_Å": 2.72, "mean_Å": 2.72}}, "charge_e": 1.7, "volume_Å³": 10.2, "moment_μB": 0.0, "atoms_near": "N 0.06 -1.87 -0.18; N -0.35 1.82 0.71; N -1.51 0.54 -1.24; N 1.92 -0.15 0.77; Si -1.81 2.00 -0.34; N 0.95 2.15 -2.07; N -0.28 -1.11 2.95; Hf 2.23 -2.23 0.53; Hf 1.52 0.03 2.87; Si -0.62 -3.06 0.92; Hf 0.98 3.12 -0.30; Hf -0.61 0.94 -3.13; N 1.96 -0.53 -2.71; Hf -0.72 -2.77 -1.91"}, "at_the_top": {"neighbours": {"Hf": {"count": 4, "shortest_Å": 3.0, "mean_Å": 3.16}, "N": {"count": 3, "shortest_Å": 1.91, "mean_Å": 1.97}}, "charge_e": 1.68, "volume_Å³": 9.7, "moment_μB": 0.0}, "moving_most_across_the_top": "the guest", "at_the_end": {"neighbours": {"Hf": {"count": 3, "shortest_Å": 2.93, "mean_Å": 3.04}, "N": {"count": 4, "shortest_Å": 1.93, "mean_Å": 2.01}}, "charge_e": 1.67, "volume_Å³": 9.6, "moment_μB": 0.0}, "jump_Å": 1.05, "neighbours_left_behind": 4, "other_atoms_that_moved_over_1_Å": [], "band": [[0.0, 0.0], [0.2, 0.05], [0.5, 0.23], [0.7, 0.34], [0.9, 0.29], [1.1, 0.23], [1.1, 0.21], [1.1, 0.19]], "moved_with_spin": false, "rise_in_the_cell's_pressure_from_start_to_top_GPa": -0.22, "estimated_change_at_a_relaxed_volume_eV": {"barrier": 0.0}}}, {"hop": 2, "cell": 1, "between_sites_of": "Hf", "doubts": ["Some of these results are doubtful; see the notes after them."], "barrier_eV": {"r²SCAN": 0.45, "PBEsol": 0.33, "RPBE": 0.34}, "end_over_start_eV": {"r²SCAN": -0.03, "PBEsol": -0.07, "RPBE": -0.07}, "substitution_energy_eV": {"r²SCAN": 1.98, "PBEsol": 2.18, "RPBE": 1.8}, "binding_to_the_vacancy_eV": {"r²SCAN": -0.07, "PBEsol": -0.13, "RPBE": -0.07}, "activation_over_the_host's_own_atom_eV": {"r²SCAN": -0.82, "PBEsol": -0.89, "RPBE": -0.95}, "barrier_of_the_host's_own_atom_eV": {"r²SCAN": 1.35, "PBEsol": 1.35, "RPBE": 1.36}, "vacancy's_formation_energy_with_no_guest_eV": {"r²SCAN": 2.23, "PBEsol": 2.63, "RPBE": 1.91}, "log10_of_the_hop's_rate_per_s": {"100 °C": {"r²SCAN": 6.8, "PBEsol": 8.4, "RPBE": 8.3, "spread": 1.6}, "400 °C": {"r²SCAN": 9.7, "PBEsol": 10.7, "RPBE": 10.6, "spread": 1.0}}, "in_r²SCAN": {"with_no_vacancy": {"distance_from_the_site_Å": 0.7, "neighbours": {"Hf": {"count": 6, "shortest_Å": 2.98, "mean_Å": 3.08}, "N": {"count": 2, "shortest_Å": 2.11, "mean_Å": 2.11}, "Si": {"count": 1, "shortest_Å": 2.76, "mean_Å": 2.76}}, "charge_e": 0.4, "volume_Å³": 17.4, "moment_μB": 0.0}, "at_the_start": {"neighbours": {"Hf": {"count": 5, "shortest_Å": 2.9, "mean_Å": 3.1}, "N": {"count": 2, "shortest_Å": 2.08, "mean_Å": 2.14}}, "charge_e": 0.39, "volume_Å³": 20.6, "moment_μB": 0.0, "atoms_near": "N -0.71 1.56 -1.17; N -2.15 -0.38 0.25; Si 1.55 -0.98 -2.12; Hf 2.45 -1.47 0.45; Hf -2.57 1.77 -0.05; Hf 0.12 1.08 -2.96; Hf -1.80 -0.27 2.59; Hf -2.52 -0.79 -1.75; N 3.04 0.42 0.85; N 1.73 2.61 -0.63"}, "at_the_top": {"neighbours": {"Hf": {"count": 3, "shortest_Å": 2.83, "mean_Å": 2.97}, "N": {"count": 1, "shortest_Å": 2.14, "mean_Å": 2.14}}, "charge_e": 0.36, "volume_Å³": 20.3, "moment_μB": 0.0, "atoms_near": "N 2.11 0.32 -0.15; Hf 2.07 -1.81 -0.68; N -0.64 -0.78 2.65; N -2.85 -0.37 -0.50; Si 0.73 -0.89 -2.71; Hf -2.39 -0.37 1.68; Si -1.49 2.53 1.00; Hf 1.77 2.55 0.28; N 1.59 -2.44 1.40; N -1.79 1.55 -2.35; N 0.88 2.72 -1.79"}, "moving_most_across_the_top": "the guest", "at_the_end": {"neighbours": {"Hf": {"count": 3, "shortest_Å": 2.69, "mean_Å": 2.93}, "N": {"count": 1, "shortest_Å": 1.95, "mean_Å": 1.95}, "Si": {"count": 2, "shortest_Å": 2.47, "mean_Å": 2.58}}, "charge_e": 0.36, "volume_Å³": 19.2, "moment_μB": 0.0}, "jump_Å": 2.53, "neighbours_left_behind": 6, "other_atoms_that_moved_over_1_Å": [], "band": [[0.0, 0.0], [0.1, 0.06], [0.2, 0.22], [0.6, 0.39], [1.1, 0.42], [1.4, 0.37], [1.6, 0.38], [2.2, 0.16], [2.5, -0.05]], "other_bands'_tops_eV": ["0.42"], "moved_with_spin": false, "rise_in_the_cell's_pressure_from_start_to_top_GPa": -0.2, "estimated_change_at_a_relaxed_volume_eV": {"barrier": 0.0}}, "notes_on_the_results": {"doubts": ["At the end, the guest lies over 1 Å from its place in the hop of the host's own atom."]}}, {"hop": 3, "cell": 2, "between_sites_of": "Hf", "no_binding": "Beside the vacancy the guest led to an arrangement that is lower for the host's own atom too, and that gain would count as binding.", "doubts": ["Some of these results are doubtful; see the notes after them."], "barrier_eV": {"r²SCAN": 1.39, "PBEsol": 1.25, "RPBE": 1.26}, "substitution_energy_eV": {"r²SCAN": 2.99, "PBEsol": 2.96, "RPBE": 2.64}, "barrier_of_the_host's_own_atom_eV": {"r²SCAN": 2.84, "PBEsol": 2.73, "RPBE": 2.54}, "log10_of_the_hop's_rate_per_s": {"100 °C": {"r²SCAN": -5.9, "PBEsol": -4.0, "RPBE": -4.1, "spread": 1.9}, "400 °C": {"r²SCAN": 2.7, "PBEsol": 3.8, "RPBE": 3.7, "spread": 1.1}}, "in_r²SCAN": {"with_no_vacancy": {"distance_from_the_site_Å": 0.6, "neighbours": {"Hf": {"count": 5, "shortest_Å": 3.0, "mean_Å": 3.27}, "N": {"count": 2, "shortest_Å": 1.91, "mean_Å": 1.97}, "Si": {"count": 2, "shortest_Å": 2.49, "mean_Å": 2.5}}, "charge_e": 0.98, "volume_Å³": 13.3, "moment_μB": 0.0}, "at_the_start": {"neighbours": {"Hf": {"count": 4, "shortest_Å": 2.99, "mean_Å": 3.27}, "N": {"count": 2, "shortest_Å": 1.9, "mean_Å": 1.9}, "Si": {"count": 2, "shortest_Å": 2.44, "mean_Å": 2.53}}, "charge_e": 1.09, "volume_Å³": 13.5, "moment_μB": 0.0}, "at_the_top": {"neighbours": {"Hf": {"count": 3, "shortest_Å": 2.86, "mean_Å": 3.12}, "N": {"count": 2, "shortest_Å": 1.81, "mean_Å": 1.86}, "Si": {"count": 1, "shortest_Å": 2.41, "mean_Å": 2.41}}, "charge_e": 1.17, "volume_Å³": 14.7, "moment_μB": 0.0}, "moving_most_across_the_top": "Hf, 4.4 Å from the guest", "jump_Å": 3.02, "neighbours_left_behind": 6, "other_atoms_that_moved_over_1_Å": ["Hf 1.2"], "band": [[0.0, 0.0], [0.1, 0.05], [1.3, 0.69], [1.4, 1.35], [0.7, 1.18], [0.7, 1.12], [1.4, 1.38], [1.5, 0.82], [2.8, 1.25], [3.2, 1.11], [3.0, 1.33]], "band's_warnings": ["neb_end_point"], "other_bands'_tops_eV": ["1.80"], "moved_with_spin": false, "rise_in_the_cell's_pressure_from_start_to_top_GPa": 0.09, "estimated_change_at_a_relaxed_volume_eV": {"barrier": -0.01}}, "notes_on_the_results": {"doubts": ["The end lies under 0.05 eV below the top, on the band or in the single points, so the guest may fall straight back.", "At the start, a host atom lies over 1 Å from its place in the hop of the host's own atom."]}}, {"hop": 4, "cell": 3, "between_sites_of": "Hf", "no_binding": "The guest's places with and without the vacancy are 1.1 Å apart, so the difference between two sites might count as binding.", "barrier_eV": {"r²SCAN": 0.06, "PBEsol": 0.03, "RPBE": 0.05}, "end_over_start_eV": {"r²SCAN": -0.66, "PBEsol": -0.6, "RPBE": -0.64}, "substitution_energy_eV": {"r²SCAN": 3.59, "PBEsol": 3.66, "RPBE": 3.3}, "barrier_of_the_host's_own_atom_eV": {"r²SCAN": 1.84, "PBEsol": 1.82, "RPBE": 1.55}, "vacancy's_formation_energy_with_no_guest_eV": {"r²SCAN": 2.15, "PBEsol": 2.54, "RPBE": 1.77}, "log10_of_the_hop's_rate_per_s": {"100 °C": {"r²SCAN": 12.1, "PBEsol": 12.5, "RPBE": 12.3, "spread": 0.4}, "400 °C": {"r²SCAN": 12.7, "PBEsol": 12.9, "RPBE": 12.8, "spread": 0.2}}, "in_r²SCAN": {"with_no_vacancy": {"distance_from_the_site_Å": 0.4, "neighbours": {"Hf": {"count": 9, "shortest_Å": 2.89, "mean_Å": 3.21}, "N": {"count": 4, "shortest_Å": 1.89, "mean_Å": 1.99}}, "charge_e": 1.59, "volume_Å³": 9.3, "moment_μB": 0.0}, "at_the_start": {"neighbours": {"Hf": {"count": 5, "shortest_Å": 2.93, "mean_Å": 3.07}, "N": {"count": 4, "shortest_Å": 1.96, "mean_Å": 2.04}}, "charge_e": 1.65, "volume_Å³": 9.5, "moment_μB": 0.0}, "at_the_top": {"neighbours": {"Hf": {"count": 5, "shortest_Å": 2.9, "mean_Å": 3.09}, "N": {"count": 4, "shortest_Å": 1.92, "mean_Å": 2.06}}, "charge_e": 1.65, "volume_Å³": 10.0, "moment_μB": 0.0, "atoms_near": "N 0.26 0.42 -1.85; N 1.63 -0.56 1.10; N -0.25 1.31 1.58; N -2.17 0.03 -0.45; N 0.56 -2.23 -0.90; Hf 0.42 -0.39 2.84; Hf -2.22 1.67 0.98; Hf 1.81 -1.04 -2.18; N -0.78 -2.00 2.17; Hf -1.88 0.43 -2.65; Hf 1.91 -2.62 0.58; Hf 1.44 1.99 -2.62"}, "moving_most_across_the_top": "the guest", "at_the_end": {"neighbours": {"Hf": {"count": 4, "shortest_Å": 2.91, "mean_Å": 3.07}, "N": {"count": 3, "shortest_Å": 1.9, "mean_Å": 1.97}, "Si": {"count": 1, "shortest_Å": 2.58, "mean_Å": 2.58}}, "charge_e": 1.3, "volume_Å³": 12.5, "moment_μB": 0.0, "cell's_moment_μB": 0.7}, "jump_Å": 1.84, "neighbours_left_behind": 4, "other_atoms_that_moved_over_1_Å": [], "band": [[0.0, 0.0], [0.2, 0.04], [0.5, 0.06], [0.8, 0.03], [1.1, -0.15], [1.4, -0.34], [1.7, -0.55], [1.8, -0.62]], "moved_with_spin": false, "rise_in_the_cell's_pressure_from_start_to_top_GPa": 0.03, "estimated_change_at_a_relaxed_volume_eV": {"barrier": 0.0}}}], "run_times": ["r²SCAN relaxations and elastic bands in our DFT code, for a hop into a vacancy, 3 runs (111 atoms): 30 to 61 s each on one H200.", "searches for lower electronic states, and single points in r²SCAN, PBEsol and RPBE, in our DFT code, 4 runs (111 atoms): 88 to 155 s each on one H200.", "a search for paths on the learned potential PET-MAD-S 1.6, 4 runs (111 atoms): 399 to 845 s each on 4 vCPUs (AMD EPYC, Intel Xeon).", "r²SCAN relaxations and elastic bands in our DFT code, for a hop into a vacancy, 5 runs (111 atoms): 32 to 125 s each on one H100.", "searches for lower electronic states, and single points in r²SCAN, PBEsol and RPBE, in our DFT code, 11 runs (111 to 112 atoms): 37 to 145 s each on one H100.", "r²SCAN relaxations in our DFT code, of a guest on the host's site, 4 runs (112 atoms): 247 to 595 s each on 8 vCPUs (AMD EPYC 9755, Intel Xeon).", "r²SCAN relaxation of an element's crystal in our DFT code, 2 runs (2 to 4 atoms): 15 to 23 s each on 8 vCPUs (AMD EPYC).", "PBEsol relaxation of an element's crystal in our DFT code, 2 runs (2 to 4 atoms): 10 to 18 s each on 8 vCPUs (AMD EPYC).", "RPBE relaxation of an element's crystal in our DFT code, 2 runs (2 to 4 atoms): 11 to 18 s each on 8 vCPUs (AMD EPYC)."]}